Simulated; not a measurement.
{"formula": "Rh8Zn5B4", "space_group": "Cmmm", "property": "vacancy", "of": {"defect": "Rh vacancy", "site": ["Rh", "8p", 0.1736, 0.4072, 0], "charge": 0}, "method": {"name": "r²SCAN supercell, relaxed in a fixed cell", "program": "dft", "known_error": "In 25 pure metals the vacancy's energy was 0.3 eV from the measured one on average and up to 1.1 eV off; no alloy or metallic compound was checked, and of magnetic compounds only two oxides, whose O vacancies were 0.3 and 0.9 eV too high."}, "notes": ["It is in a supercell of 68 atoms that repeats every 9.9 Å.", "In the compound the chemical potential of Rh is at most its element's, and wherever it is lower, the vacancy costs less by as much.", "An element's sites are numbered in the order in which the structure lists them."], "values": {"formation_energy_with_its_atom_put_in_its_element_eV": 1.89, "the_same_with_no_atom_moved_eV": 2.21, "element_as": "fcc Rh (space group Fm-3m)", "change_of_net_moment_muB": 0.0}, "structure": {"cell": {"a": 8.422, "b": 16.947, "c": 2.838}, "sites": [["Rh", "4e", 0.25, 0.25, 0], ["Rh", "4i", 0, 0.1219, 0], ["Rh", "8p", 0.1736, 0.4072, 0], ["Zn", "2c", 0.5, 0, 0.5], ["Zn", "4h", 0.1466, 0, 0.5], ["Zn", "4j", 0, 0.304, 0.5], ["B", "8q", 0.1879, 0.155, 0.5]], "relaxed_in": "r²SCAN", "starting_structure": "a calculated one from the Materials Project"}, "ground_state": {"method": "r²SCAN", "program": "dft", "energy_above_hull_meV_per_atom": 5, "magnetic_order": "none"}, "notes_on_the_results": {"notes": ["Of the sites that DFT relaxed, the cheapest is Rh3.", "Relaxing moves the nearest atoms: 2 B by 0.02 Å outwards.", "A learned potential (PET-OMat) gave DFT its first guesses, and found no other low minimum by pushing the atoms around this vacancy. Also relaxed: Rh1, 0.50 eV higher (its largest move is Rh's 0.15 Å); Rh2, 0.76 eV higher (its largest move is Rh's 0.10 Å). That comparison is only on the relaxation's coarser k-points."]}, "run_times": {"this_property": ["The learned potential PET-OMat, relaxations of a supercell with a vacancy (67 atoms, 3 defect positions): 41 s on 16 vCPUs (AMD EPYC).", "r²SCAN relaxation in a fixed cell, 4 runs (3×3×3 k-mesh): from 56 s (67 atoms, 4 steps) to 1.7 min (67 atoms, 5 steps) on 16 vCPUs (AMD EPYC), summing to 4.9 min.", "r²SCAN single point, 11 runs: from 37 s (67 atoms, 3×3×3 k-mesh) to 5.3 min (67 atoms, 192 k-points) on 16 vCPUs (AMD EPYC), summing to 18 min.", "r²SCAN single point (17 atoms, 108 k-points): 19 s on 4 vCPUs (AMD EPYC).", "Together these used 6.3 vCPU-hours.", "Its runs, timed or not, include those on the perfect crystal, but not any shared ones behind its element's energy."]}}